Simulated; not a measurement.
{"formula": "C17H15N2O3P", "space_group": "P-1", "property": "band gap", "method": {"name": "HSE06, without phonons or spin–orbit coupling, but for the values that name the coupling", "program": "dft", "known_error": "In our tests on crystals of molecules or rare-gas atoms, HSE06's gap was 2 to 4.6 eV narrower than our G₀W₀'s and 3.8 narrower than one measured band gap, though 0.3 above one edge of absorption."}, "notes": ["HSE06's band edges were sought on its k-mesh, at points where the ground state's bands lie at or near their edges, and where its own levels pointed to a narrower gap. So a place that symmetry doesn't fix is usually taken from those bands, and is only rough.", "Coordinates of k are in the reciprocal axes of the conventional cell."], "structure": {"cell": {"a": 8.053, "b": 8.653, "c": 11.001, "alpha": 78.79, "beta": 84.88, "gamma": 74.46}, "sites": [["C", "2i", 0.015, 0.1553, 0.1095], ["C", "2i", 0.0409, 0.69, 0.9621], ["C", "2i", 0.0795, 0.4637, 0.7091], ["C", "2i", 0.1058, 0.9268, 0.8309], ["C", "2i", 0.1182, 0.5861, 0.6224], ["C", "2i", 0.2161, 0.6141, 0.9705], ["C", "2i", 0.2287, 0.9774, 0.3932], ["C", "2i", 0.239, 0.9946, 0.515], ["C", "2i", 0.2668, 0.0945, 0.2957], ["C", "2i", 0.2808, 0.8521, 0.8415], ["C", "2i", 0.2858, 0.1284, 0.5403], ["C", "2i", 0.2992, 0.5622, 0.6228], ["C", "2i", 0.3121, 0.2294, 0.3216], ["C", "2i", 0.3213, 0.2463, 0.4436], ["C", "2i", 0.3357, 0.6947, 0.9088], ["C", "2i", 0.3593, 0.4269, 0.7098], ["C", "2i", 0.4639, 0.658, 0.2564], ["H", "2i", 0.0391, 0.5708, 0.2611], ["H", "2i", 0.0278, 0.68, 0.5644], ["H", "2i", 0.0548, 0.3694, 0.9897], ["H", "2i", 0.0627, 0.0479, 0.7762], ["H", "2i", 0.1939, 0.8723, 0.3734], ["H", "2i", 0.2104, 0.9034, 0.5904], ["H", "2i", 0.2306, 0.8511, 0.0684], ["H", "2i", 0.2586, 0.4918, 0.0236], ["H", "2i", 0.2944, 0.1416, 0.6354], ["H", "2i", 0.3387, 0.3225, 0.2468], ["H", "2i", 0.3758, 0.9152, 0.7974], ["H", "2i", 0.377, 0.6332, 0.5647], ["H", "2i", 0.352, 0.3538, 0.4618], ["H", "2i", 0.4726, 0.6381, 0.9154], ["H", "2i", 0.4554, 0.1941, 0.8994], ["P", "2i", 0.2414, 0.0849, 0.137], ["O", "2i", 0.2248, 0.3653, 0.7635], ["O", "2i", 0.3426, 0.184, 0.0505], ["O", "2i", 0.3408, 0.6112, 0.31], ["N", "2i", 0.2816, 0.8863, 0.1364], ["N", "2i", 0.4477, 0.7941, 0.1665]], "relaxed_in": "r²SCAN+rVV10", "starting_structure": "a measured one from the Crystallography Open Database"}, "values": {"band_gap_eV": 4.33, "gap_type": "direct", "valence_top_at": "near k = (0.03, 0.36, −0.15)", "conduction_bottom_at": "near k = (0.03, 0.36, −0.15)", "least_direct_gap_eV": 4.33, "band_gap_with_spin_orbit_eV": 4.33}, "ground_state": {"method": "r²SCAN+rVV10", "program": "dft", "energy_above_hull_meV_per_atom": 277, "band_gap_eV": 3.55, "magnetic_order": "none"}, "notes_on_the_results": {"notes": ["The valence bands are as high at the zone-boundary point k = (0, 0.5, 0.5), to within 0.01 eV.", "Spin–orbit coupling doesn't change the gap in r²SCAN on this structure, and so is taken not to change HSE06's."]}, "run_times": {"this_property": ["HSE06 single point with band energies (76 atoms, 8 k-points, bands at 7 k-points): 34 s on 32 vCPUs (Intel Xeon).", "r²SCAN single point, 2 runs (76 atoms): 9 s (18 k-points) and 23 s (60 k-points) on 16 vCPUs (AMD EPYC).", "r²SCAN single point with band energies, 3 runs (76 atoms, 18 k-points): from 25 s (bands at 39 k-points) to 38 s (bands at 95 k-points) on 16 vCPUs, summing to 88 s.", "r²SCAN+SOC single point with band energies (76 atoms, 18 k-points, with a search for the band edges over many further k-points): 31 s on 16 vCPUs (AMD EPYC).", "Together these used 58 vCPU-minutes.", "Of these, the runs added for a study of the band edges with spin–orbit coupling (methods run: r²SCAN, r²SCAN+SOC) used 40 vCPU-minutes.", "A calculation may also rest on runs that weren't added for it."]}}